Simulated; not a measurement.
{"formula": "Na2Se3", "space_group": "Pnma", "property": "point defect", "of": {"defect": "Se vacancy", "site": ["Se", "4c", 0.2455, 0.25, 0.843]}, "method": {"name": "HSE06 supercell at one k-point, with the atoms held where r²SCAN left them after a search in PBEsol, and corrected for its size", "program": "VASP 6.6.1, with our DFT code for the band gap and the permittivities, and pydefect 0.10.1 for the correction", "known_error": "Seven anion vacancies' levels were 0.5 eV from measured ones on average."}, "notes": ["Only the nearest neighbours are listed, so longer bonds may be left out."], "caution": "Some of these results are doubtful; see the notes after them.", "structure": {"cell": {"a": 14.012, "b": 8.409, "c": 4.204}, "sites": [["Na", "8d", 0.1216, 0.0265, 0.2003], ["Se", "4c", 0.0204, 0.25, 0.647], ["Se", "4c", 0.2455, 0.25, 0.843], ["Se", "4c", 0.3813, 0.25, 0.197]], "relaxed_in": "r²SCAN", "starting_structure": "a guess, made by putting other elements into another crystal's structure, and relaxing or resizing it with learned potentials"}, "values": {"host_band_gap_eV": 1.4, "stable_charges": null, "transition_levels": [{"charges": "0/-2", "above_valence_band_eV": null, "below_conduction_band_eV": null}]}, "ground_state": {"method": "r²SCAN", "program": "our DFT code", "energy_above_hull_meV_per_atom": 0, "magnetic_order": "none"}, "notes_on_the_results": {"notes": ["Charges from +2 to −2 were calculated, in a supercell of 80 atoms whose images lie 11.9 Å apart. There, at one mean-value k-point, away from Γ, VASP relaxed eleven defect structures with PBEsol, and then, with r²SCAN, the best at each charge that the defect held. A relaxation stops, often at its first step in the second functional, once it is predicted to gain under 4 meV more in the first or 8 meV in the second, and that gain is counted. One that runs out of steps may have up to 50 meV left. The size correction (after Kumagai and Oba) uses a static permittivity of 6.0 to 18.8 by axis. Of three sites it is on the one that is lowest at a charge of 0, by 0.08 and 0.38 eV in PBEsol. Its other charges were started only there, and on another site its levels may differ.", "VASP then ran HSE06 on three of the defect's structures and on the perfect cell, with the atoms held. Those are the states that were stable in r²SCAN or might become so, and the hybrid hasn't tested any other charge. The valence-band top is the perfect cell's highest level, moved by r²SCAN's step from its k-point to the true top, and the gap of 1.4 eV is HSE06's by our DFT code.", "The study in r²SCAN has these doubts. At a charge of −2, but for the move of the conduction-band bottom to HSE06's, electrons are bound hardly more deeply than in the perfect crystal, if at all, and may lie on the host. So that charge isn't counted. Whether a charge more negative than 0 is stable isn't known, since that turns on an energy that this method can't give. The hybrid ran only on its structures, so a level beside a charge of −2 isn't settled here either.", "As the Fermi level rises through the gap, the defect's charge seems to go from 0 to −2. (0/−2) isn't settled, and came out 1.13 eV above the valence-band top and 0.27 eV below the conduction-band bottom. It takes more than one electron at once (negative U), and there the charge −1 lies 0.21 eV higher. No positive state was found to be stable in the gap.", "Counting from the valence-band top, the study from r²SCAN's energies, in the same gap, has (0/−2) at 0.97 eV. Not all of that study's levels are settled.", "At a charge of 0, its nearest Se (at first 2.42 Å away) moves about 0.45 Å inwards. At a charge of −2, one Se atom nearby moves 1.6 Å, to lie between two empty sites, and then has 1 Se at 2.46 Å and 3 Na at 2.92 to 3.00 Å.", "That near the conduction-band bottom, and at so high a charge, (0/−2) may not lie in the gap at all, given the error of the correction for the cell's size.", "The remaining notes are on the crystal's structure and ground state.", "Learned potentials relaxed some other structures of this formula and put them higher, and DFT didn't calculate them, so one may still be lower.", "At its size, the gap in r²SCAN is typically 20 to 40% too narrow, by our tests, and can be under half the real one."]}, "run_times": {"this_property": ["Our DFT code, r²SCAN single point (20 atoms, 30 k-points): 29 s on 4 vCPUs (Intel Xeon).", "Our DFT code, HSE06 single point with band energies (20 atoms, 32 k-points, bands at 2 k-points): 2.7 min on 32 vCPUs (Intel Xeon).", "Our DFT code, r²SCAN single point with band energies (20 atoms, 42 k-points, bands at 4 k-points): 45 s on 4 vCPUs (Intel Xeon).", "Our DFT code, r²SCAN DFPT Γ-point phonons, permittivity and Born charges with their ground state (20 atoms, 48 k-points, further k-points of its own for the field's response): 3.3 min on 16 vCPUs (Intel Xeon).", "Our DFT code, r²SCAN DFPT Γ-point phonons with their ground state (20 atoms, 180 k-points): 4.6 min on 16 vCPUs (Intel Xeon).", "pydefect, finite-size charge corrections, 11 runs: 2 to 3 s each on 4 vCPUs (AMD EPYC), summing to 30 s.", "Its runs, timed or not, include those on the perfect crystal, and the semilocal search for the defect's structures."]}}